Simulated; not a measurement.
{"formula": "ZrMo2", "space_group": "Fd-3m", "property": "phonon spectrum", "method": {"name": "harmonic phonons by finite displacements in r²SCAN", "program": "The DFT code for the forces and phonopy 4.13 for the interpolation, with our own scripts for the force constants and sums", "known_error": "In our tests on crystals that r²SCAN makes metals without moments, the entropy at 298 K was typically 2% from the measured one and at worst 13% too low (13 crystals), the highest optical frequency at Γ, without any longitudinal shift, typically 4% and at worst 14% (14), and the zone's boundary wasn't tested."}, "notes": ["The force constants are from frozen waves at 3 distinct wavevectors, on a superlattice that is at least 10 Å across.", "The electrons are smeared by 0.15 eV, which weakens any anomaly that comes from the Fermi surface.", "The sums over the modes are given whether or not the crystal survives to each temperature, and leave out anharmonicity, thermal expansion and the electrons' part.", "The k-points can move a metal's low modes far: in our tests a denser mesh raised one by half in one metal, and made a large imaginary one real in another.", "An instability that the Fermi surface causes between the calculated wavevectors could be missed, as could a weak one to a uniform strain.", "The Debye temperature is that of a Debye spectrum with the same mean frequency, and can lie far from the usual one, which rests on the sound waves.", "The dispersion's lines are in the reciprocal axes of the conventional cell, and run from Γ up to the wave that doubles the primitive cell. A point with * is interpolated, which is least sure for the lowest branches, and can make a real mode imaginary."], "caution": "The crystal's structure or ground state is in some doubt; see the notes after the results.", "structure": {"origin_choice": 2, "cell": {"a": 7.597}, "sites": [["Zr", "8a", 0.125, 0.125, 0.125], ["Mo", "16d", 0.5, 0.5, 0.5]], "relaxed_in": "r²SCAN", "starting_structure": "a measured one from the Crystallography Open Database"}, "values": {"has_imaginary_modes": false, "highest_frequency_cm-1": 320, "optical_frequencies_at_gamma_cm-1": [170, 170, 170, 182, 182, 182, 195, 195, 195, 216, 216, 243, 243, 243, 320], "frequencies_at_zone_boundary_cm-1": {"L": [105, 105, 107, 107, 170, 173, 173, 173, 180, 185, 185, 189, 190, 204, 204, 230, 230, 293], "X": [126, 126, 133, 133, 149, 149, 150, 150, 168, 168, 175, 175, 198, 198, 221, 221, 259, 259]}, "dispersion_cm-1": {"(ζ, 0, 0)": {"ζ = 0": [0, 0, 0, 170, 170, 170, 182, 182, 182, 195, 195, 195, 216, 216, 243, 243, 243, 320], "ζ = 1/4*": [29, 29, 63, 167, 168, 168, 180, 180, 181, 188, 194, 194, 211, 219, 238, 238, 243, 314], "ζ = 1/2*": [60, 60, 119, 158, 160, 160, 173, 175, 175, 177, 186, 186, 198, 222, 228, 228, 245, 298], "ζ = 3/4*": [94, 94, 149, 151, 151, 158, 162, 162, 166, 172, 172, 174, 183, 216, 222, 222, 249, 277], "ζ = 1": [126, 126, 133, 133, 149, 149, 150, 150, 168, 168, 175, 175, 198, 198, 221, 221, 259, 259]}, "(ζ, ζ, 0)": {"ζ = 0": [0, 0, 0, 170, 170, 170, 182, 182, 182, 195, 195, 195, 216, 216, 243, 243, 243, 320], "ζ = 1/4*": [40, 41, 88, 163, 163, 164, 178, 180, 181, 184, 190, 193, 209, 219, 235, 236, 240, 309], "ζ = 1/2*": [78, 82, 136, 143, 147, 160, 164, 175, 176, 176, 179, 197, 197, 218, 221, 222, 232, 286], "ζ = 3/4*": [110, 121, 127, 132, 135, 141, 159, 159, 173, 174, 186, 194, 205, 208, 210, 221, 240, 266], "ζ = 1": [126, 126, 133, 133, 149, 149, 150, 150, 168, 168, 175, 175, 198, 198, 221, 221, 259, 259]}, "(ζ, ζ, ζ)": {"ζ = 0": [0, 0, 0, 170, 170, 170, 182, 182, 182, 195, 195, 195, 216, 216, 243, 243, 243, 320], "ζ = 1/8*": [25, 25, 54, 168, 168, 168, 181, 181, 182, 192, 192, 194, 216, 216, 240, 240, 241, 316], "ζ = 1/4*": [50, 50, 105, 155, 155, 165, 179, 179, 181, 186, 186, 190, 213, 213, 234, 235, 235, 306], "ζ = 3/8*": [78, 78, 134, 134, 150, 166, 175, 175, 180, 183, 184, 184, 207, 207, 217, 231, 231, 297], "ζ = 1/2": [105, 105, 107, 107, 170, 173, 173, 173, 180, 185, 185, 189, 190, 204, 204, 230, 230, 293]}}, "density_of_states": {"bin_width_cm-1": 20, "percent_of_modes": [0, 0, 1, 2, 4, 5, 7, 12, 23, 14, 12, 11, 2, 2, 3, 1, 0]}, "mean_frequency_cm-1": 177, "mean_frequency_by_element_cm-1": {"Zr": 164, "Mo": 183}, "debye_temperature_of_the_mean_frequency_K": 340, "widest_gap_cm-1": 0, "zero_point_energy_meV_per_atom": 32.9, "vibrational_free_energy_meV_per_atom": {"50 K": 33, "100 K": 30, "200 K": 14, "298 K": -13, "600 K": -139, "1000 K": -366}, "vibrational_entropy_J_per_K_mol_atoms": {"50 K": 2.0, "100 K": 8.9, "200 K": 21.9, "298 K": 30.9, "600 K": 47.8, "1000 K": 60.4}, "isochoric_heat_capacity_J_per_K_mol_atoms": {"50 K": 5.2, "100 K": 15.0, "200 K": 21.7, "298 K": 23.4, "600 K": 24.5, "1000 K": 24.8}, "isochoric_specific_heat_at_298_K_J_per_g_K": 0.248, "mean_on_site_force_constant_N_per_m": {"Zr": 153, "Mo": 206}, "rms_displacement_along_one_axis_at_298_K_Å": {"Zr": 0.067, "Mo": 0.063}, "rms_displacement_along_one_axis_at_0_K_Å": {"Zr": 0.035, "Mo": 0.033}}, "ground_state": {"method": "r²SCAN", "program": "dft", "energy_above_hull_meV_per_atom": 0, "magnetic_order": "none"}, "notes_on_the_results": {"notes": ["The zone's boundary is listed only where a wave doubles the cell. The softest mode there has 70% of its kinetic energy on Zr and 30% on Mo, and moves the atoms mostly across the wavevector. Zr moves furthest.", "The spectrum has no gap wider than 6 cm⁻¹.", "The remaining notes are on the crystal's structure and ground state.", "Learned potentials relaxed some other structures of this formula and put them higher, and DFT didn't calculate them, so one may still be lower."]}, "run_times": {"this_property": ["r²SCAN single point (6 atoms, 10×10×10 k-mesh): 10 s on 4 vCPUs (AMD EPYC).", "r²SCAN single point, 7 runs: from 21 s (6 atoms, 10×10×10 k-mesh) to 47 s (12 atoms, 500 k-points) on 16 vCPUs (AMD EPYC), summing to 4.2 min.", "phonopy, phonon spectrum and thermal properties from given force constants (6 atoms): 2 s on 4 vCPUs (AMD EPYC).", "phonopy, phonon density of states from given force constants (6 atoms): 2 s on 4 vCPUs (AMD EPYC).", "phonopy, phonon dispersion from given force constants (6 atoms): 2 s on 4 vCPUs (AMD EPYC).", "Together these used 69 vCPU-minutes."]}}